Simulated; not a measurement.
{"formula": "Pd6Pt2Sb", "space_group": "Immm", "property": "plasma frequency and Fermi velocity", "method": {"name": "r²SCAN", "program": "The DFT code and BoltzTraP2 26.3.1", "known_error": "In our tests on 28 metals, its plasma frequencies missed the measured ones by 13% in the median and were mostly too high, most of all in the magnets Fe and FeSn, at 1.7 and 2.6 times the measured."}, "notes": ["BoltzTraP2 interpolated the bands from 4721 irreducible k-points. The sums over the Fermi surface are at 300 K, without spin–orbit coupling. The plasma frequency is Drude's, unscreened. All electrons are taken to have one mean free path λ, which isn't calculated. Correlations that make electrons heavier are left out."], "structure": {"cell": {"a": 4.656, "b": 7.618, "c": 8.14}, "sites": [["Pd", "4g", 0, 0.3161, 0], ["Pd", "8l", 0, 0.3203, 0.3315], ["Pt", "4i", 0, 0, 0.1684], ["Sb", "2c", 0.5, 0.5, 0]], "relaxed_in": "r²SCAN", "starting_structure": "a calculated one from the Alexandria database"}, "values": {"plasma_frequency_eV": 3.97, "rms_fermi_velocity_1e5_m_per_s": 3.07, "resistivity_times_mean_free_path_1e-16_ohm_m2": 11.2, "lowest_plasma_frequency_eV": 3.52, "highest_plasma_frequency_eV": 4.42, "resistivity_times_mean_free_path_along_best_axis_1e-16_ohm_m2": 9.57, "resistivity_times_mean_free_path_along_worst_axis_1e-16_ohm_m2": 13.9}, "ground_state": {"method": "r²SCAN", "program": "dft", "energy_above_hull_meV_per_atom": 83, "magnetic_order": "none"}, "notes_on_the_results": {"notes": ["The plasma frequency is 4.42 eV along c, 3.92 along a and 3.52 along b, with a root mean square of 3.97. On their own k-mesh, these sums have 1.02 states per eV and atom at the Fermi level.", "The resistivity times λ is 9.57 × 10⁻¹⁶ Ω m² along c, 10.8 along a and 13.9 along b, with a harmonic mean of 11.2."]}, "run_times": {"this_property": ["r²SCAN single point with band energies (9 atoms, 320 k-points, bands at 98 k-points): 30 s on 4 vCPUs (Intel Xeon).", "r²SCAN single point with band energies, 13 runs (9 atoms, 320 k-points): from 11 s (bands at 320 k-points) to 46 s (bands at 662 k-points) on 16 vCPUs, summing to 5.1 min.", "BoltzTraP2, band interpolation and Boltzmann transport, 4 runs (9 atoms, 7 bands): from 6 s (98 irreducible k-points) to 16 s (1,619 irreducible k-points) on 4 vCPUs (AMD EPYC), summing to 37 s.", "BoltzTraP2, band interpolation and Boltzmann transport (9 atoms, 7 bands, 4,721 irreducible k-points): 74 s on 32 vCPUs (AMD EPYC).", "Together these used 2.1 vCPU-hours."]}}